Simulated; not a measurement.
{"formula": "SrCaRh", "space_group": "Cmce", "property": "relaxed structure and formation energy", "method": {"name": "r²SCAN", "program": "dft", "known_error": "On alloys and other crystals with few anions or none in our tests, it missed measured formation enthalpies by 0.05 eV per atom and volumes by 1.5% on average. Its competing phases and elements may have used any of our builds. Put on one zero, their energies agreed within 0.13 meV per atom in nine of ten, but about one magnetic run in fifty ended in another state."}, "notes": ["A learned potential took the relaxation's first steps, and DFT finished it. No distortion of lower symmetry was looked for, except any that an order of spins or orbitals brings, so the crystal may be unstable against one.", "The hull is built from a list of measured and predicted phases of these elements, in the same method. Most of those were relaxed by a learned potential and then loosely by DFT, which in a few left the potential's cell as it was.", "In our tests the cohesive energies of 22 transition metals missed by 0.4 eV per atom on average, and a compound carries its elements' errors in proportion.", "The states at the Fermi level are averaged over about 0.1 eV.", "The formation energy is relative to fcc Sr (ferromagnetic in r²SCAN, unlike the real metal; the moments lower that metal by about 8 meV per Sr atom), fcc Ca and fcc Rh.", "Our list of phases has no other structure of this formula, so none was compared."], "caution": "Some of these results are doubtful; see the notes after them.", "structure": {"cell": {"a": 7.011, "b": 13.687, "c": 7.632}, "sites": [["Sr", "8f", 0, 0.2012, 0.1155], ["Ca", "8e", 0.25, 0.468, 0.25], ["Rh", "8f", 0, 0.0947, 0.4685]], "relaxed_in": "r²SCAN", "before_relaxation": {"source": "a calculated one from the Alexandria database", "space_group": "Cmce", "cell": {"a": 6.959, "b": 13.81, "c": 7.646}, "sites": [["Sr", "8f", 0, 0.2003, 0.1134], ["Ca", "8e", 0.25, 0.4669, 0.25], ["Rh", "8f", 0, 0.0968, 0.465]]}}, "values": {"formation_energy_eV_per_atom": -0.24, "energy_above_hull_meV_per_atom": 53, "cohesive_energy_eV_per_atom": 3.35, "band_gap_eV": 0.0, "states_at_fermi_level_per_eV_per_atom": 0.39, "unenhanced_sommerfeld_coefficient_mJ_per_K2_per_mol_of_atoms": 0.91, "density_g_per_cm3": 4.18, "volume_Å3_per_atom": 30.51, "magnetic_order": "ferromagnetic", "kind_of_order_is_decided_in_this_method": true, "net_moment_μB_per_formula_unit": 0.16, "dimensions_of_bonding": 3, "is_polar": false, "nearest_neighbours_Å": {"Rh–Rh": 2.64, "Ca–Rh": 2.9, "Sr–Rh": 3.01}, "neighbours": {"Sr": "4 Rh (1 at 3.01, 1 at 3.06 and 2 at 3.85 Å, the nearest two 140° apart) and 2 Ca at 3.78 Å", "Ca": "4 Rh (2 at 2.90 and 2 at 2.98 Å), 2 Ca at 3.51 Å and 2 Sr at 3.78 Å", "Rh": "1 Rh at 2.64 Å, 4 Ca (2 at 2.90 and 2 at 2.98 Å) and 4 Sr (1 at 3.01, 1 at 3.06 and 2 at 3.85 Å)"}, "lowest_mixture_of_other_formulas": [{"formula": "Sr6Rh", "space_group": "Pnma", "share_of_atoms": 0.389, "formation_energy_eV_per_atom": -0.149, "structure_is_from": "Alexandria"}, {"formula": "Ca5Rh2", "space_group": "C2/c", "share_of_atoms": 0.34, "formation_energy_eV_per_atom": -0.333, "structure_is_from": "Alexandria"}, {"formula": "CaRh2", "space_group": "P6_3/mmc", "share_of_atoms": 0.271, "formation_energy_eV_per_atom": -0.448, "structure_is_by_analogy": true}], "energy_above_that_mixture_meV_per_atom": 53}, "notes_on_the_results": {"notes": ["DFT often gives a metal weak moments that the real one lacks, so this one's may not be real."]}, "run_times": {"relaxation_and_ground_state": ["The learned potential PET-MAD, first guess at the structure, which DFT may not use (12 atoms): 17 s on 4 vCPUs (AMD EPYC).", "r²SCAN single point, 6 runs (12 atoms): from 26 s (96 k-points, light settings) to 2.4 min (96 k-points, spin-polarised, light settings) on 4 vCPUs (Intel Xeon), summing to 7.1 min.", "r²SCAN single point, 6 runs: from 14 s (12 atoms, 300 k-points) to 58 s (12 atoms, 300 k-points, spin-polarised) on 16 vCPUs, summing to 2.8 min.", "r²SCAN relaxation, 3 runs (12 atoms): from 16 s (135 k-points, 4 steps) to 54 s (135 k-points, spin-polarised, 5 steps) on 16 vCPUs (Intel Xeon), summing to 1.8 min.", "r²SCAN single point with band energies (12 atoms, 300 k-points, bands at 127 k-points, spin-polarised): 67 s on 16 vCPUs (Intel Xeon).", "Together these used 2.0 vCPU-hours."]}}